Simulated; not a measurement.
{"formula": "NiTeSe3", "space_group": "C2/m", "property": "relaxed structure and formation energy", "method": {"name": "r²SCAN", "program": "dft", "known_error": "On compounds other than oxides and halides in our tests, it missed measured formation enthalpies by 0.06 eV per atom and volumes by 1.6% on average. Its competing phases and elements may have used any of our builds. Put on one zero, their energies agreed within 0.13 meV per atom in nine of ten, but about one magnetic run in fifty ended in another state."}, "notes": ["A learned potential took the relaxation's first steps, and DFT finished it. No distortion of lower symmetry was looked for, except any that an order of spins or orbitals brings, so the crystal may be unstable against one.", "The values with spin–orbit coupling rest on a further run, with no atom moved. All the others leave it out.", "The hull is built from a list of measured and predicted phases of these elements, in the same method. Most of those were relaxed by a learned potential and then loosely by DFT, which in a few left the potential's cell as it was.", "In our tests the cohesive energies of 22 transition metals missed by 0.4 eV per atom on average, and a compound carries its elements' errors in proportion.", "The states at the Fermi level are averaged over about 0.1 eV.", "A label such as Se1 counts that element's sites, in the structure's order.", "The formation energy is relative to ferromagnetic fcc Ni, trigonal Te and trigonal Se.", "Our list of phases has no other structure of this formula, so none was compared."], "values": {"formation_energy_eV_per_atom": -0.071, "energy_above_hull_meV_per_atom": 129, "cohesive_energy_eV_per_atom": 2.97, "band_gap_eV": 0.0, "states_at_fermi_level_per_eV_per_atom": 0.43, "unenhanced_sommerfeld_coefficient_mJ_per_K2_per_mol_of_atoms": 1.02, "density_g_per_cm3": 5.85, "volume_Å3_per_atom": 24.04, "magnetic_order": "none", "formation_energy_with_spin_orbit_eV_per_atom": -0.071, "band_gap_with_spin_orbit_eV": 0.0, "states_at_fermi_level_with_spin_orbit_per_eV_per_atom": 0.44, "dimensions_of_bonding": 3, "is_polar": false, "nearest_neighbours_Å": {"Ni–Se": 2.33, "Te–Se": 2.77}, "neighbours": {"Ni": "5 Se at 2.33 to 2.37 Å [NiSe₅ trigonal bipyramid]", "Te": "5 Se (2 at 2.77, 2 at 2.99 and 1 at 3.17 Å) and 1 Te at 3.26 Å", "Se1": "1 Ni at 2.33 Å, 1 Se at 2.44 Å (Ni–Se–Se 115°) and 2 Te at 2.99 Å", "Se2": "1 Ni at 2.37 Å and 2 Te at 2.77 Å", "Se3": "3 Ni (2 at 2.34 and 1 at 2.35 Å) and 1 Te at 3.17 Å"}, "shortest_distances_of_other_pairs_Å": {"Ni–Ni": 3.56}, "lowest_mixture_of_other_formulas": [{"formula": "NiSe2", "space_group": "Pa-3", "share_of_atoms": 0.6, "formation_energy_eV_per_atom": -0.325, "structure_is_from": "the Materials Project"}, {"formula": "Te2Se", "space_group": "C2", "share_of_atoms": 0.2, "formation_energy_eV_per_atom": -0.015, "structure_is_from": "our own calculations"}, {"formula": "TeSe2", "space_group": "C2", "share_of_atoms": 0.2, "formation_energy_eV_per_atom": -0.011, "structure_is_from": "the Materials Project"}], "energy_above_that_mixture_meV_per_atom": 129}, "structure": {"cell": {"a": 16.725, "b": 4.032, "c": 7.192, "beta": 97.56}, "sites": [["Ni", "4i", 0.1701, 0, 0.3882], ["Te", "4i", 0.4266, 0, 0.1281], ["Se", "4i", 0.0297, 0, 0.354], ["Se", "4i", 0.1652, 0, 0.0574], ["Se", "4i", 0.3119, 0, 0.4462]], "relaxed_in": "r²SCAN", "before_relaxation": {"source": "a calculated one from the Alexandria database", "space_group": "C2/m", "cell": {"a": 16.655, "b": 4.105, "c": 7.192, "beta": 96.85}, "sites": [["Ni", "4i", 0.17, 0, 0.3807], ["Te", "4i", 0.4264, 0, 0.1315], ["Se", "4i", 0.0292, 0, 0.3492], ["Se", "4i", 0.1676, 0, 0.0495], ["Se", "4i", 0.3132, 0, 0.4547]]}}, "notes_on_the_results": {"notes": ["Through its 5 Se, Ni shares edges with 2 Ni, and corners with 2 Ni (Ni–Se–Ni 119°) and 7 Te. Through its 5 Se, Te shares edges with 2 Te, and corners with 7 Ni.", "No lower state came from starting with parallel or opposed spins."]}, "run_times": {"relaxation_and_ground_state": ["The learned potential PET-OMat, first guess at the structure, which DFT may not use (10 atoms): 10 s on 4 vCPUs (Intel Xeon).", "r²SCAN single point, 5 runs (10 atoms): from 18 s (162 k-points, light settings) to 24 s (48 k-points, spin-polarised) on 4 vCPUs (Intel Xeon), summing to 1.7 min.", "r²SCAN single point, 9 runs: from 10 s to 27 s (both of those: 20 atoms, 81 k-points, spin-polarised, light settings) on 16 vCPUs, summing to 2.3 min.", "r²SCAN relaxation, 2 runs (10 atoms): 33 s (200 k-points, 9 steps) and 61 s (450 k-points, 8 steps) on 16 vCPUs (Intel Xeon).", "r²SCAN single point with band energies (10 atoms, 200 k-points, bands at 282 k-points): 19 s on 16 vCPUs (Intel Xeon).", "r²SCAN single point with density of states (10 atoms, 80 k-points, 640-point k-mesh for the density of states): 12 s on 16 vCPUs (Intel Xeon).", "r²SCAN+SOC single point with density of states (10 atoms, 80 k-points, 640-point k-mesh for the density of states): 55 s on 16 vCPUs (Intel Xeon).", "Together these used 92 vCPU-minutes."]}}